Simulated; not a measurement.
{"material": "amorphous SiO₂/largely crystalline HfO₂ with an oxide layer of 50% Sn and 50% Te", "family": "dipole layers between amorphous silica and largely crystalline hafnia", "design": {"dopant": "Sn", "codopant": "Te", "share": 50}, "added_cations_1e14_per_cm2": {"Sn": 3.63, "Te": 3.63}, "method": "Learned potentials made this structure. NEP89 quenched the two films, and PET-MAD relaxed them, and then, with every mass set to 25 u, melted the middle of the stack at 5000 K, held it at 3200 K for 4.5 ps, cooled it to 1400 K in 9 ps and then to 100 K, and relaxed it. r²SCAN at 500 eV (PAW, Γ point, dipole correction) then relaxed it for up to 12 steps, towards 0.12 eV/Å. Atoms tagged 0 stayed where the potentials put them, and those tagged 2 moved as one body. The undoped stacks' and crystalline oxides' values were calculated beforehand in the DFT code, with the same PAW files. A threshold shift is the vacuum step of a blank, which is the same stack with a layer of HfO₂, less this stack's.", "check_against_measurements": "This method missed its check: for six elements, differences between mean shifts were 0.32 V off, where 0.25 was allowed and predicting no change gives 0.44. That supports a large change's direction, and not its size. The other quantities are unchecked. No measured shift was compared for Sn. No measured shift was compared for Te.", "limits": "There is no silicon channel, gate metal or fixed charge, and the layer was put at the interface by hand. The potentials have no explicit long-range electrostatics. PET-MAD's energies favour large dipoles more than r²SCAN's do, so it probably exaggerates differences between layers. The slab's free faces can set its gap. The melt's height is fixed by an assumed volume for each oxide, which the added thickness mostly repeats.", "note": "This is one small glass. Its step scatters from glass to glass by 0.6 to 1.2 V, depending on the layer, so only the mean of many is a prediction. A state's shares are as the DFT code divides it among the atoms, and another division would give other shares.", "zero_of_the_shifts": "The blank only adds HfO₂ to HfO₂, which should shift nothing, yet its vacuum step lies 0.26 ± 0.05 V from that of the stack with no layer, for an unknown cause. So the zero of these shifts is unsure by about that much, and those from the blank were mostly more negative than the measured ones.", "threshold_shift_of_all_cells_V": {"mean": -0.39, "standard_error": 0.078, "cells": 126, "mean_from_the_stack_with_no_layer": -0.134}, "r2SCAN": {"vacuum_step_hafnia_less_silica_eV": -1.695, "slab_gap_eV": 3.671, "highest_filled_state_shares": {"O": 0.81, "Si": 0.0, "Hf": 0.03, "Sn": 0.0, "Te": 0.15}, "lowest_empty_state_shares": {"O": 0.45, "Si": 0.01, "Hf": 0.1, "Sn": 0.04, "Te": 0.4}, "threshold_shift_V": 0.312, "largest_force_left_eV_per_angstrom": 0.088, "dopants": {"Sn": {"effective_coordination_number": 5.84, "oxygen_bond_angstrom": 2.065, "share_of_its_oxygens_on_Si": 0.14, "share_of_its_oxygens_on_Hf": 0.86}, "Te": {"effective_coordination_number": 3.21, "oxygen_bond_angstrom": 1.936, "share_of_its_oxygens_on_Si": 0.08, "share_of_its_oxygens_on_Hf": 0.69}}, "Si_O_Si_bridges": 45, "oxygens_on_one_Si": 6, "O_O_bonds": 0}, "structure_from_the_learned_potentials": {"cell_angstrom": [10.5, 10.5, 30.0], "elements": "O O O O O O O O Si O Si O O O Si O Si O O Si O Si O O Si Si Si O O O Si O O O Si O Si O O O Si O O O O O O O O Si Si Si Si O Si O O O O Si O O Si O Si O Si O O O Si Si Hf O O Hf Hf O O O O Hf O O O O O Hf O Hf O O O O Hf O O Hf O Hf O Hf O O O O O O Hf O O O O Hf Hf Hf O Hf O O Hf O O O Hf O Hf O O O Hf Hf O O Hf O Hf O O O Hf O Hf O Sn O O O O Te O O Te O O O O Sn Te O O Te Sn O O Sn O O", "tags": "001010101101101100101000000111100101010101101000101000101111001110101011212122221212212111121121211212122211222212112122112122122122112111121211111111111111111111111111", "positions_angstrom": [[5.346, 7.885, 5.69], [6.791, 5.822, 6.09], [8.697, 10.24, 10.454], [0.037, 2.566, 6.906], [6.315, 6.276, 12.087], [3.437, 4.273, 8.325], [8.457, 4.874, 12.263], [1.665, 0.792, 5.937], [3.594, 8.745, 11.606], [6.818, 1.709, 10.311], [1.586, 2.216, 6.7], [7.195, 4.96, 9.972], [0.144, 8.607, 11.102], [2.336, 8.826, 7.436], [8.123, 1.037, 9.627], [1.618, 3.022, 10.116], [7.77, 0.373, 6.538], [4.191, 5.452, 6.066], [5.043, 1.295, 12.22], [1.474, 7.513, 7.912], [3.049, 10.053, 12.377], [8.383, 5.905, 6.36], [7.542, 0.557, 8.134], [5.347, 9.317, 7.886], [9.937, 8.491, 6.15], [5.214, 8.133, 9.001], [2.143, 9.734, 6.075], [10.486, 3.313, 11.975], [5.003, 8.449, 12.343], [3.951, 8.593, 9.977], [10.001, 10.042, 11.43], [5.153, 6.782, 8.085], [8.458, 3.424, 8.225], [7.876, 2.72, 15.32], [2.932, 2.97, 9.14], [4.251, 2.538, 10.007], [5.375, 6.476, 6.488], [7.539, 8.576, 12.595], [8.534, 5.994, 7.985], [2.484, 7.577, 11.849], [9.028, 3.075, 6.727], [7.289, 0.462, 13.944], [9.836, 4.874, 9.988], [8.937, 9.77, 6.239], [0.407, 6.081, 11.887], [9.098, 7.178, 5.613], [3.725, 9.862, 5.634], [1.899, 6.135, 7.133], [9.465, 2.013, 9.841], [8.52, 4.809, 9.095], [6.37, 7.853, 11.751], [2.922, 4.879, 6.894], [5.168, 9.394, 6.258], [10.449, 7.977, 7.604], [8.159, 9.611, 13.69], [0.84, 8.941, 5.371], [6.43, 8.034, 10.113], [0.59, 0.754, 11.277], [9.564, 10.07, 12.996], [0.311, 2.266, 10.749], [6.382, 10.398, 5.824], [2.355, 1.893, 8.086], [1.111, 7.316, 11.052], [5.964, 3.681, 11.815], [6.865, 1.372, 15.256], [8.192, 1.866, 6.03], [5.489, 2.29, 11.073], [2.261, 3.598, 6.102], [1.49, 7.092, 9.483], [8.988, 4.465, 5.875], [9.945, 4.8, 11.613], [6.969, 4.909, 11.576], [3.907, 2.377, 24.204], [6.997, 9.907, 18.885], [2.618, 4.13, 24.574], [5.434, 0.694, 19.004], [1.241, 4.129, 23.104], [0.119, 9.379, 22.808], [7.899, 5.872, 22.614], [7.893, 9.374, 22.613], [1.654, 1.072, 17.179], [3.903, 9.377, 24.205], [6.776, 4.07, 21.048], [5.372, 5.878, 22.806], [5.057, 7.627, 24.625], [9.251, 0.822, 20.209], [2.645, 9.377, 22.622], [3.353, 2.46, 16.67], [3.981, 4.084, 20.875], [3.007, 5.625, 17.064], [6.741, 0.674, 21.009], [7.863, 7.626, 24.566], [9.442, 9.216, 18.96], [2.659, 1.464, 14.913], [1.24, 7.63, 23.106], [9.254, 7.588, 20.799], [2.612, 0.627, 24.576], [2.95, 9.317, 20.489], [9.228, 3.916, 20.305], [3.909, 5.877, 24.202], [4.431, 9.262, 18.789], [6.492, 4.128, 23.099], [6.737, 7.713, 20.696], [10.304, 7.63, 24.629], [5.059, 4.128, 24.627], [2.615, 7.63, 24.578], [4.356, 0.68, 17.248], [1.471, 4.264, 20.844], [9.152, 9.377, 24.197], [2.649, 5.881, 22.621], [0.121, 2.379, 22.808], [5.368, 9.379, 22.809], [4.146, 4.237, 16.248], [9.154, 2.378, 24.198], [8.079, 9.386, 20.508], [0.341, 0.442, 18.933], [5.055, 0.628, 24.629], [2.713, 2.358, 20.506], [7.862, 0.63, 24.562], [10.302, 0.628, 24.626], [8.173, 9.305, 17.151], [6.948, 7.785, 17.514], [7.865, 4.13, 24.575], [9.638, 5.898, 18.958], [6.485, 0.629, 23.097], [7.896, 2.386, 22.614], [5.57, 7.401, 18.86], [0.124, 5.88, 22.813], [10.306, 4.126, 24.628], [1.541, 0.497, 20.942], [1.238, 0.629, 23.104], [9.153, 5.876, 24.2], [9.588, 3.431, 17.49], [1.551, 9.24, 18.965], [6.488, 7.629, 23.096], [1.51, 7.595, 20.963], [2.9, 5.892, 20.537], [5.303, 1.784, 15.02], [4.008, 0.663, 20.464], [2.647, 2.375, 22.622], [8.205, 5.809, 20.451], [5.369, 2.379, 22.808], [0.404, 4.227, 18.916], [9.976, 7.8, 17.06], [0.202, 7.602, 19.267], [4.237, 5.633, 18.814], [1.108, 9.331, 15.325], [6.654, 2.459, 18.966], [4.042, 7.564, 20.574], [8.316, 4.288, 16.414], [1.917, 3.904, 17.419], [4.415, 9.47, 15.07], [3.572, 9.314, 16.777], [6.736, 5.59, 19.04], [7.098, 0.444, 16.552], [1.69, 6.579, 15.874], [4.041, 2.626, 18.756], [5.436, 4.053, 19.464], [0.054, 7.352, 15.344], [8.487, 8.917, 15.114], [1.054, 2.308, 19.318], [0.628, 0.646, 15.597], [8.005, 2.347, 20.549], [9.502, 5.346, 15.407], [4.192, 7.444, 17.054], [4.108, 0.569, 13.782], [9.851, 0.246, 17.069], [1.679, 6.094, 18.809]]}, "structure_after_r2SCAN": {"cell_angstrom": [10.5, 10.5, 30.0], "elements": "O O O O O O O O Si O Si O O O Si O Si O O Si O Si O O Si Si Si O O O Si O O O Si O Si O O O Si O O O O O O O O Si Si Si Si O Si O O O O Si O O Si O Si O Si O O O Si Si Hf O O Hf Hf O O O O Hf O O O O O Hf O Hf O O O O Hf O O Hf O Hf O Hf O O O O O O Hf O O O O Hf Hf Hf O Hf O O Hf O O O Hf O Hf O O O Hf Hf O O Hf O Hf O O O Hf O Hf O Sn O O O O Te O O Te O O O O Sn Te O O Te Sn O O Sn O O", "tags": "001010101101101100101000000111100101010101101000101000101111001110101011212122221212212111121121211212122211222212112122112122122122112111121211111111111111111111111111", "positions_angstrom": [[5.346, 7.885, 5.69], [6.791, 5.822, 6.09], [8.753, 10.203, 10.372], [0.037, 2.566, 6.906], [6.222, 6.197, 12.033], [3.437, 4.273, 8.325], [8.416, 4.841, 12.252], [1.665, 0.792, 5.937], [3.578, 8.626, 11.541], [6.869, 1.699, 10.297], [1.586, 2.216, 6.7], [7.181, 4.914, 9.96], [0.197, 8.571, 11.12], [2.336, 8.826, 7.436], [8.158, 1.025, 9.599], [1.632, 3.033, 10.129], [7.77, 0.373, 6.538], [4.191, 5.452, 6.066], [5.048, 1.152, 12.081], [1.474, 7.513, 7.912], [2.984, 9.94, 12.241], [8.383, 5.905, 6.36], [7.542, 0.557, 8.134], [5.347, 9.317, 7.886], [9.937, 8.491, 6.15], [5.214, 8.133, 9.001], [2.143, 9.734, 6.075], [10.454, 3.269, 11.961], [5.013, 8.425, 12.271], [3.919, 8.513, 9.929], [10.044, 10.018, 11.357], [5.153, 6.782, 8.085], [8.458, 3.424, 8.225], [7.858, 2.478, 15.086], [2.932, 2.97, 9.14], [4.268, 2.522, 9.97], [5.375, 6.476, 6.488], [7.603, 8.426, 12.427], [8.534, 5.994, 7.985], [2.513, 7.429, 11.823], [9.028, 3.075, 6.727], [7.163, 0.245, 13.771], [9.823, 4.861, 10.002], [8.937, 9.77, 6.239], [0.383, 6.037, 11.901], [9.098, 7.178, 5.613], [3.725, 9.862, 5.634], [1.899, 6.135, 7.133], [9.501, 1.994, 9.798], [8.52, 4.809, 9.095], [6.352, 7.762, 11.68], [2.922, 4.879, 6.894], [5.168, 9.394, 6.258], [10.449, 7.977, 7.604], [8.146, 9.483, 13.514], [0.84, 8.941, 5.371], [6.437, 8.002, 10.067], [0.63, 0.73, 11.225], [9.532, 10.076, 12.901], [0.327, 2.248, 10.726], [6.382, 10.398, 5.824], [2.355, 1.893, 8.086], [1.113, 7.244, 11.044], [5.955, 3.596, 11.816], [6.826, 1.169, 15.092], [8.192, 1.866, 6.03], [5.502, 2.232, 11.017], [2.261, 3.598, 6.102], [1.47, 7.054, 9.473], [8.988, 4.465, 5.875], [9.912, 4.759, 11.624], [6.932, 4.841, 11.556], [3.917, 2.044, 23.852], [6.982, 9.526, 18.592], [2.628, 3.797, 24.222], [5.464, 0.375, 18.66], [1.251, 3.796, 22.752], [0.129, 9.046, 22.456], [7.909, 5.539, 22.262], [7.904, 9.041, 22.261], [1.657, 0.771, 16.88], [3.914, 9.044, 23.853], [6.789, 3.751, 20.697], [5.382, 5.545, 22.454], [5.068, 7.294, 24.273], [9.256, 0.506, 19.874], [2.655, 9.044, 22.27], [3.386, 2.193, 16.361], [4.004, 3.766, 20.538], [3.036, 5.35, 16.712], [6.751, 0.358, 20.659], [7.873, 7.292, 24.214], [9.478, 8.911, 18.657], [2.634, 1.248, 14.64], [1.251, 7.297, 22.754], [9.274, 7.262, 20.46], [2.623, 0.294, 24.224], [2.978, 8.989, 20.147], [9.236, 3.599, 19.96], [3.919, 5.544, 23.85], [4.448, 8.933, 18.449], [6.502, 3.795, 22.747], [6.762, 7.364, 20.362], [10.314, 7.296, 24.277], [5.07, 3.794, 24.275], [2.625, 7.297, 24.226], [4.288, 0.345, 16.973], [1.49, 3.958, 20.491], [9.162, 9.044, 23.845], [2.659, 5.548, 22.269], [0.132, 2.046, 22.456], [5.378, 9.046, 22.457], [4.179, 3.972, 15.938], [9.164, 2.045, 23.846], [8.097, 9.042, 20.186], [0.38, 0.139, 18.632], [5.065, 0.295, 24.277], [2.745, 2.044, 20.163], [7.872, 0.297, 24.21], [10.312, 0.295, 24.274], [8.188, 9.038, 16.884], [7.023, 7.449, 17.175], [7.875, 3.797, 24.223], [9.659, 5.588, 18.614], [6.495, 0.296, 22.745], [7.906, 2.053, 22.262], [5.619, 7.08, 18.489], [0.134, 5.547, 22.461], [10.316, 3.793, 24.276], [1.552, 0.165, 20.586], [1.249, 0.296, 22.752], [9.164, 5.543, 23.848], [9.608, 3.138, 17.16], [1.578, 8.92, 18.629], [6.498, 7.296, 22.744], [1.523, 7.266, 20.614], [2.922, 5.57, 20.192], [5.257, 1.593, 14.899], [4.018, 0.342, 20.108], [2.657, 2.042, 22.27], [8.22, 5.49, 20.108], [5.379, 2.046, 22.456], [0.426, 3.92, 18.564], [10.044, 7.531, 16.752], [0.227, 7.288, 18.921], [4.261, 5.312, 18.469], [1.077, 9.093, 14.989], [6.668, 2.142, 18.624], [4.058, 7.238, 20.234], [8.358, 4.064, 16.12], [1.936, 3.628, 17.075], [4.448, 9.235, 14.826], [3.571, 9.005, 16.49], [6.758, 5.265, 18.693], [7.063, 0.218, 16.375], [1.757, 6.382, 15.514], [4.072, 2.322, 18.428], [5.456, 3.741, 19.118], [0.132, 7.17, 15.026], [8.501, 8.73, 14.887], [1.08, 2.008, 18.999], [0.61, 0.411, 15.318], [8.018, 2.03, 20.198], [9.563, 5.041, 15.103], [4.248, 7.149, 16.723], [4.127, 0.365, 13.604], [9.848, -0.02, 16.772], [1.7, 5.798, 18.456]]}, "run_times": ["melt and quench of 2 cells with the learned potential PET-MAD, 64 runs (168 atoms): 2,907 to 5,144 s each on 4 vCPUs (AMD EPYC).", "r²SCAN relaxation, 128 runs (168 atoms): 144 to 926 s each on 16 vCPUs (AMD EPYC, Intel Xeon).", "HSE06 single point, 4 runs (168 atoms): 432 to 620 s each on 16 vCPUs (AMD EPYC)."]}